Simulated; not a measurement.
{"formula": "K2NaIrO6", "space_group": "Fm-3m", "property": "relaxed structure and formation energy", "method": {"name": "r²SCAN", "program": "dft", "known_error": "On oxides and halides in our tests, it missed measured formation enthalpies by 0.07 eV per atom and volumes by 1% on average. Its competing phases and elements may have used any of our builds. Put on one zero, their energies agreed within 0.13 meV per atom in nine of ten, but about one magnetic run in fifty ended in another state."}, "notes": ["A learned potential took the relaxation's first steps, and DFT finished it. No distortion of lower symmetry was looked for, except any that an order of spins or orbitals brings, so the crystal may be unstable against one.", "The values with spin–orbit coupling rest on a further run, with no atom moved. All the others leave it out.", "The hull is built from a list of measured and predicted phases of these elements, in the same method. Most of those were relaxed by a learned potential and then loosely by DFT, which in a few left the potential's cell as it was.", "In our tests the cohesive energies of 22 transition metals missed by 0.4 eV per atom on average, and a compound carries its elements' errors in proportion.", "The formation energy is relative to bcc K, bcc Na, fcc Ir and O₂ molecules.", "Our list of phases has no other structure of this formula, so none was compared."], "caution": "Some of these results are doubtful; see the notes after them.", "structure": {"cell": {"a": 8.277}, "sites": [["K", "8c", 0.25, 0.25, 0.25], ["Na", "4a", 0, 0, 0], ["Ir", "4b", 0.5, 0.5, 0.5], ["O", "24e", 0.2783, 0, 0]], "relaxed_in": "r²SCAN", "before_relaxation": {"source": "a calculated one from the Alexandria database", "space_group": "Fm-3m", "cell": {"a": 8.446}, "sites": [["K", "8c", 0.25, 0.25, 0.25], ["Na", "4a", 0, 0, 0], ["Ir", "4b", 0.5, 0.5, 0.5], ["O", "24e", 0.279, 0, 0]]}}, "values": {"formation_energy_eV_per_atom": -1.123, "energy_above_hull_meV_per_atom": 74, "cohesive_energy_eV_per_atom": 3.82, "band_gap_eV": 0.45, "gap_is_direct": false, "least_direct_gap_eV": 0.48, "density_g_per_cm3": 4.56, "volume_Å3_per_atom": 14.18, "magnetic_order": "none", "formation_energy_with_spin_orbit_eV_per_atom": -1.126, "band_gap_with_spin_orbit_eV": 0.41, "least_direct_gap_with_spin_orbit_eV": 0.44, "dimensions_of_bonding": 3, "is_polar": false, "nearest_neighbours_Å": {"Ir–O": 1.84, "Na–O": 2.3, "K–O": 2.94}, "neighbours": {"K": "12 O at 2.94 Å [KO₁₂ cuboctahedron]", "Na": "6 O at 2.30 Å [NaO₆ octahedron]", "Ir": "6 O at 1.84 Å [IrO₆ octahedron]", "O": "1 Ir at 1.84 Å, 1 Na at 2.30 Å and 4 K at 2.94 Å"}, "shortest_distances_of_other_pairs_Å": {"K–Na": 3.58, "K–Ir": 3.58}, "lowest_mixture_of_other_formulas": [{"formula": "K3NaIr2O9", "space_group": "P6_3/mmc", "share_of_atoms": 0.643, "formation_energy_eV_per_atom": -1.221, "structure_is_by_analogy": true}, {"formula": "KO2", "space_group": "Immm", "share_of_atoms": 0.214, "formation_energy_eV_per_atom": -0.945, "structure_is_by_analogy": true}, {"formula": "Na4IrO5", "space_group": "P-1", "share_of_atoms": 0.143, "formation_energy_eV_per_atom": -1.471, "structure_is_by_analogy": true}], "energy_above_that_mixture_meV_per_atom": 74}, "notes_on_the_results": {"notes": ["With a gap as narrow as this crystal's, r²SCAN can put the wrong valley lowest, as it does in Ge.", "Through its 6 O, Na shares corners with 6 Ir. Through its 6 O, Ir shares corners with 6 Na. That count leaves out K.", "No moments survive from a start with parallel spins.", "The band gap is indirect, from Γ to X. The least direct gap lies at X.", "In r²SCAN, a gap as narrow as this crystal's is often half the real one, or less."]}, "run_times": {"relaxation_and_ground_state": ["The learned potential PET-MAD, first guess at the structure, which DFT may not use (10 atoms): 24 s on 4 vCPUs (Intel Xeon).", "r²SCAN single point, 4 runs (10 atoms): from 7 s (5×5×5 k-mesh) to 10 s (7×7×7 k-mesh) on 4 vCPUs (Intel Xeon), summing to 36 s.", "r²SCAN relaxation (10 atoms, 5×5×5 k-mesh, 5 steps): 8 s on 4 vCPUs (Intel Xeon).", "r²SCAN single point with band energies, 3 runs (10 atoms, 6×6×6 k-mesh): from 8 s (bands at 12 k-points) to 12 s (bands at 48 k-points) on 4 vCPUs (Intel Xeon), summing to 30 s.", "r²SCAN+SOC single point with band energies (10 atoms, 5×5×5 k-mesh, bands at 9 k-points): 17 s on 4 vCPUs (Intel Xeon).", "Together these used 7.7 vCPU-minutes."]}}